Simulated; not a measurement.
{"formula": "Mg2SnSiN4", "space_group": "I-42m", "property": "infrared spectrum", "method": {"name": "r²SCAN, from the harmonic vibrations at Γ and the Born charges", "program": "dft", "known_error": "In our tests of r²SCAN on 200 measured infrared and Raman lines of 41 crystals, half of the frequencies were within 1.6% and nine in ten within 7%, soft ones worst, but no intensity was compared with a measurement."}, "notes": ["By symmetry, the optical modes are 2A1 + 2B1, seen in Raman spectra alone; 4B2 + 6E, seen in both Raman and infrared spectra; and A2, seen in neither.", "Only a few kinds of bond are examined in naming a mode's motion, so it may also stretch others.", "The lines are at their harmonic, transverse frequencies. Stability away from Γ wasn't calculated. Intensities are areas, averaged over directions and for a mole of the formula as it's written. A relative one has the largest as 100, and is null where symmetry forbids the line. Brackets give the direction of the field that is absorbed. Only the main shares of the kinetic energy are given.", "The values leave out spin–orbit coupling.", "The remaining notes are on the crystal's structure and ground state.", "The gap in r²SCAN is typically 20 to 30% too narrow, by our tests."], "values": {"infrared_active_lines": 10, "strongest_line_cm-1": 732, "its_intensity_km_per_mol": 2775, "total_intensity_km_per_mol": 7670, "highest_polar_longitudinal_frequency_cm-1": 864, "lines": [{"frequency_cm-1": 212, "symmetry": "E (⊥ c)", "relative_intensity": 2, "raman_active": true, "kinetic_energy": "Mg 43%, Sn 38%, N 19%"}, {"frequency_cm-1": 231, "symmetry": "B2 (∥ c)", "relative_intensity": 1, "raman_active": true, "kinetic_energy": "Sn 47%, Si 28%, N 15%"}, {"frequency_cm-1": 322, "symmetry": "B1", "relative_intensity": null, "raman_active": true, "kinetic_energy": "Mg 88%"}, {"frequency_cm-1": 363, "symmetry": "E (⊥ c)", "relative_intensity": 0, "raman_active": true, "kinetic_energy": "Mg 84%"}, {"frequency_cm-1": 418, "symmetry": "E (⊥ c)", "relative_intensity": 23, "raman_active": true, "kinetic_energy": "Si 38%, Mg 29%, N 23%"}, {"frequency_cm-1": 471, "symmetry": "B2 (∥ c)", "relative_intensity": 22, "raman_active": true, "kinetic_energy": "Mg 71%, Si 17%", "motion": "stretches Mg–N"}, {"frequency_cm-1": 513, "symmetry": "A2", "relative_intensity": null, "raman_active": false, "kinetic_energy": "N 100%", "motion": "turns SiN₄ groups"}, {"frequency_cm-1": 530, "symmetry": "E (⊥ c)", "relative_intensity": 13, "raman_active": true, "kinetic_energy": "N 79%, Mg 15%", "motion": "turns SiN₄ groups"}, {"frequency_cm-1": 575, "symmetry": "E (⊥ c)", "relative_intensity": 63, "raman_active": true, "kinetic_energy": "N 78%", "motion": "bends SiN₄ groups"}, {"frequency_cm-1": 610, "symmetry": "B1", "relative_intensity": null, "raman_active": true, "kinetic_energy": "N 88%", "motion": "bends SiN₄ groups"}, {"frequency_cm-1": 623, "symmetry": "A1", "relative_intensity": null, "raman_active": true, "kinetic_energy": "N 100%", "motion": "bends SiN₄ groups"}, {"frequency_cm-1": 624, "symmetry": "B2 (∥ c)", "relative_intensity": 25, "raman_active": true, "kinetic_energy": "N 83%", "motion": "bends SiN₄ groups"}, {"frequency_cm-1": 732, "symmetry": "E (⊥ c)", "relative_intensity": 100, "raman_active": true, "kinetic_energy": "N 70%, Si 29%", "motion": "stretches Si–N antisymmetrically"}, {"frequency_cm-1": 767, "symmetry": "A1", "relative_intensity": null, "raman_active": true, "kinetic_energy": "N 100%", "motion": "stretches Si–N symmetrically"}, {"frequency_cm-1": 779, "symmetry": "B2 (∥ c)", "relative_intensity": 27, "raman_active": true, "kinetic_energy": "N 68%, Si 32%", "motion": "stretches Si–N antisymmetrically"}]}, "structure": {"cell": {"a": 4.511, "c": 9.482}, "sites": [["Mg", "4d", 0, 0.5, 0.25], ["Sn", "2a", 0, 0, 0], ["Si", "2b", 0, 0, 0.5], ["N", "8i", 0.2196, 0.2196, 0.3866]], "relaxed_in": "r²SCAN", "starting_structure": "a calculated one from the Alexandria database"}, "ground_state": {"method": "r²SCAN", "program": "dft", "energy_above_hull_meV_per_atom": 74, "magnetic_order": "none"}, "notes_on_the_results": {"notes": ["The Born charges, as means over directions and each element's atoms, are 1.91 for Mg, 3.27 for Sn, 2.98 for Si and −2.52 for N. A line's dipole needn't follow from the mean Born charges, since their principal values run from 2.49 to 3.66 for Sn, from 1.99 to 3.48 for Si and from −3.25 to −2.11 for N."]}, "run_times": {"this_property": ["r²SCAN DFPT Γ-point phonons, permittivity and Born charges with their ground state (8 atoms, 147 k-points, further k-points of its own for the field's response): 53 s on 4 vCPUs (Intel Xeon Platinum 8259CL)."]}}